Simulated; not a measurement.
{"formula": "ThIrBi", "space_group": "F-43m", "property": "band gap", "method": {"name": "HSE06, without phonons or spin–orbit coupling, but for the values that name the coupling", "program": "dft", "known_error": "In our tests HSE06 closed several narrow gaps, of up to 0.3 eV, and an optical one of 0.75 eV. A zero can also be false where the real crystal has a lower symmetry."}, "caution": "The crystal's structure or ground state is in some doubt; see the notes after the results.", "values": {"band_gap_eV": 0.0, "band_gap_with_spin_orbit_eV": 0.0}, "structure": {"cell": {"a": 6.801}, "sites": [["Th", "4a", 0, 0, 0], ["Ir", "4c", 0.25, 0.25, 0.25], ["Bi", "4b", 0.5, 0.5, 0.5]], "relaxed_in": "r²SCAN+rVV10", "starting_structure": "a calculated one, made by putting other elements into a structure from the Materials Project or the Crystallography Open Database and relaxing it with the learned potential PET-OMat"}, "ground_state": {"method": "r²SCAN+rVV10", "program": "dft", "energy_above_hull_meV_per_atom": 0, "band_gap_eV": 0.0, "band_gap_with_spin_orbit_eV": 0.0, "magnetic_order": "none"}, "notes_on_the_results": {"notes": ["The bands touch, cross or nearly do, so any gap is under 0.05 eV.", "The band edges aren't followed once the gap has closed, so how far the bands overlap or have crossed is unknown.", "When HSE06 is made self-consistent with spin–orbit coupling, any gap is still under 0.05 eV.", "The remaining notes are on the crystal's structure and ground state.", "The ground state's bands, in r²SCAN+rVV10, touch or overlap only slightly, and that functional can close a real gap."]}, "run_times": {"this_property": ["HSE06 single point with band energies (3 atoms, 6×6×6 k-mesh, bands at 2 k-points): 8 s on 16 vCPUs (AMD EPYC).", "HSE06+SOC single point (3 atoms, 6×6×6 k-mesh): 72 s on 16 vCPUs (Intel Xeon).", "Together these used 21 vCPU-minutes."]}}